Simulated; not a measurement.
{"formula": "SrCdP4O12", "space_group": "P2_1/c", "property": "orbital make-up of the electronic states", "method": {"name": "r²SCAN, with Löwdin's projections of the states", "program": "our DFT code", "known_error": "In our tests on 61 crystals, our DFT code and VASP agreed within 0.05 eV on a centre and 1 point on a share nine times in ten, but another choice of orbitals often changes a share by 10 to 60% of itself, and typically moves a centre by 0.1 eV, or by 0.3 for an early metal's d and 0.7 for a metal's p."}, "notes": ["Our DFT code projects the states on free atoms' orbitals, made orthogonal by Löwdin's method, and our own script averages over energy, so counts and shares are approximate.", "A shell's centre is the mean energy of the middle 80% of its filled states, over all its element's atoms, and its marks are the means around their 10% and 90% points. Its count includes its share of the bonds, so a formally empty shell has one too.", "In our tests against measurement (in arXiv:1505.05245 and arXiv:2007.11150), r²SCAN put the d states of Zn and Cd 1.6 to 3.2 eV too high.", "Energies are from the valence-band top, and states are counted down to −12 eV, or −17 for Cd 4d. A shell may have gaps between its marks, so its centre is a mean and needn't be a level. Weight in a distant band can pull a mark far out, and the centre too.", "The shares of the highest filled and the lowest empty state are means over any states that are degenerate with them. Those within 0.3 eV can differ, since a flatter band nearby can outweigh that state.", "The empty d shell of Sr is projected on for the shares, and not for the counts.", "The d shell of Sr is wide enough to take in part of the neighbours' states, so its weight in the filled states can be too high.", "The remaining notes are on the crystal's structure and ground state.", "The gap in r²SCAN is typically 20 to 30% too narrow, by our tests."], "caution": "Some of these results are doubtful; see the notes after them.", "values": {"filled_shells": {"Cd 4d": {"electrons_per_atom": 10.0, "centre_eV": -5.36, "lower_mark_eV": -6.4, "upper_mark_eV": -3.2}, "P 3p": {"electrons_per_atom": 1.1, "centre_eV": -5.52, "lower_mark_eV": -10.0, "upper_mark_eV": -1.7}, "O 2p": {"electrons_per_atom": 5.1, "centre_eV": -2.67, "lower_mark_eV": -7.0, "upper_mark_eV": -0.4}}, "shares_within_0.3_eV_of_the_valence_band_top_percent": {"O 2p": 95, "Cd 4d": 2, "P 3p": 1, "the rest": 2}, "shares_within_0.3_eV_of_the_conduction_band_bottom_percent": {"O 2p": 5, "P 3p": 1, "Sr 4d": 1, "the rest": 93}, "shares_of_the_highest_filled_state_percent": {"O 2p": 95, "Cd 4d": 2, "P 3p": 1, "the rest": 2}, "shares_of_the_lowest_empty_state_percent": {"O 2p": 4, "Sr 4d": 1, "P 3p": 1, "the rest": 95}}, "structure": {"cell": {"a": 7.095, "b": 9.073, "c": 16.327, "beta": 114.82}, "sites": [["Sr", "4e", 0.1504, 0.1065, 0.1341], ["Cd", "4e", 0.3459, 0.742, 0.8456], ["P", "4e", 0.0899, 0.099, 0.3201], ["P", "4e", 0.2752, 0.7444, 0.5447], ["P", "4e", 0.3051, 0.1577, 0.9384], ["P", "4e", 0.3099, 0.5106, 0.1758], ["O", "4e", 0.01, 0.7068, 0.2552], ["O", "4e", 0.0738, 0.503, 0.1613], ["O", "4e", 0.1425, 0.646, 0.5711], ["O", "4e", 0.1757, 0.0383, 0.8809], ["O", "4e", 0.1968, 0.1822, 0.4142], ["O", "4e", 0.2019, 0.7307, 0.9455], ["O", "4e", 0.2412, 0.5012, 0.8062], ["O", "4e", 0.2975, 0.5952, 0.0881], ["O", "4e", 0.3637, 0.1453, 0.6663], ["O", "4e", 0.381, 0.1453, 0.0388], ["O", "4e", 0.4372, 0.5939, 0.2598], ["O", "4e", 0.4941, 0.1828, 0.9101]], "relaxed_in": "r²SCAN", "starting_structure": "a calculated one from the Materials Project"}, "ground_state": {"method": "r²SCAN", "program": "our DFT code", "energy_above_hull_meV_per_atom": 0, "magnetic_order": "none"}, "notes_on_the_results": {"notes": ["What a shell has below the lowest energy that is counted, as in the 2s bands of N, O and F, is left out, so its count can be short. That limit may run through a band here, so the marks and centres of P 3p may depend on it.", "The rest of the states lies in shells that aren't named, such as most elements' outer s, or in no orbital, as between the atoms. At the conduction-band bottom it is so large that the named shells are a poor description. Most metals' empty p shells aren't projected on, so their neighbours' counts and shares take in part of that weight."]}, "run_times": {"this_property": ["Our DFT code, r²SCAN single point with density of states, 2 runs (72 atoms, 36 k-points, 192-point k-mesh for the density of states): 5.2 to 5.6 min each on 16 vCPUs (AMD EPYC).", "Of these, the runs added for the analysis of the shells (methods run: r²SCAN) used 84 vCPU-minutes.", "Of these, the runs added for the analysis of the band edges (methods run: r²SCAN) used 90 vCPU-minutes.", "A calculation may also rest on runs that weren't added for it."]}}